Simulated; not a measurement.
{"material": "P4₂/nmc ZrO₂(001) on P4₂/mnm MoO₂(001)", "what": "A dielectric film's permittivity, and the inverse capacitance of its ideal interface, calculated in r²SCAN+rVV10", "check_against_measurements": "The interface capacitance from this method failed its check against measurements, so it is only an ideal, abrupt interface's and shouldn't be taken for a real device's. On six measured capacitors it did worse than guessing, being about 60 m²/F too low for two of amorphous Al₂O₃, for which sapphire stood in, and from 7 too low to 9 too high for the others. The permittivities were far better than guessing, but also missed the bars that were set beforehand: the static one through a few crystals with soft modes, and the electronic one narrowly.", "cell": {"method": "Both lattices are from r²SCAN+rVV10 in VASP, and the electrode is strained to fit the film. This is the pair's smallest fit, whose faces needn't be those that would grow. The learned potential PET-MAD, with D3's dispersion, relaxed 32 placings and chose the endings and how the two lie. r²SCAN+rVV10 in our DFT code then relaxed the stack to 0.01 eV/Å, within any symmetry that it nearly had, and with the electrode's last 3 Å held where that potential left it. The DFT runs have no spin. It wasn't searched for unstable modes, and nothing tests whether the two would react.", "film": {"bulk_lattice_lengths_A": [3.596, 3.596, 5.201], "atoms": 54, "thickness_between_outer_atoms_A": 22.7, "plane_at_the_interface_before_relaxing": "2 O"}, "electrode": {"bulk_lattice_lengths_A": [4.912, 4.912, 2.706], "atoms": 27, "thickness_between_outer_atoms_A": 10.8, "plane_at_the_interface_before_relaxing": "1 Mo and 2 O", "strain_in_the_plane": "+3.5% and +3.5%"}, "shortest_distance_across": "2.04 Å, from the electrode's Mo to the film's O"}, "definitions": "The permittivity is along the film's normal. For a film of thickness t, 1/C per area is t/(ε ε₀) plus this one interface's inverse capacitance, and a capacitor's other interface adds its own. t counts from where the film would begin if all its atoms had the density of its middle, and each Å by which that plane is moved into the film adds 11.29/ε m²/F. A negative value only means that the film acts thinner than t. The added oxide thickness is the same quantity in Å of SiO₂. The electrode's imperfect screening is included. A small part of that, the Fermi level's rise within its bands, was worked out from its levels outside the program. Here t counts from 0.64 Å above the electrode's highest atom. Our DFT code's own output counts t from the input's dielectric_boundary, midway between the two sides, and lacks that small part, so it prints another value.", "with_relaxed_ions": {"method": "r²SCAN+rVV10, on 5×5 k-points with 0.15 eV of Gaussian smearing. A charged sheet over the film draws in 3×10¹² electrons per cm², and the values come from a straight line through the potential's change in the film. The ions relax in its field, at 0 K, with the film free along its normal and in shear but clamped in its plane. Constant forces cancel those that the first relaxation left.", "program": "Our DFT code (PAW, 500 eV)", "known_error": "The permittivity was a median of 4% from measurements at room temperature, on 39 crystals, but four of the five measured above 30 came out 18 to 110% too high. The inverse capacitance failed its check, and in trials on about 40 stacks a thicker film, a tighter relaxation or an electrode's finer k-mesh moved it by up to 0.8 m²/F, but for one that then fell into another structure.", "warnings": ["Some of these results are doubtful; see the notes after them."], "errors_from_the_lines_bend_and_any_leak_alone": {"permittivity": 0.4, "inverse_capacitance_m2_per_F": 0.2}, "static_permittivity": 17.5, "inverse_interface_capacitance_m2_per_F": 2.1, "added_oxide_thickness_A": 0.7, "notes_on_the_results": {"warnings": ["The gate stack's results may be inaccurate because the permittivity varies by 2.0% near the middle of the film. Use a thicker film of one material."]}}, "with_frozen_ions": {"method": "r²SCAN+rVV10, on 5×5 k-points with 0.15 eV of Gaussian smearing. A charged sheet over the film draws in 3×10¹² electrons per cm², and the values come from a straight line through the potential's change in the film. The ions are frozen.", "program": "Our DFT code (PAW, 500 eV)", "known_error": "The permittivity was 5% too high on average, against 36 measured crystals. This inverse capacitance wasn't compared with measurements. A k-mesh twice as fine moved it by up to 0.3 m²/F on ten electrodes. VASP repeated it within 0.5 on five of the six stacks that had a value in both codes.", "errors_from_the_lines_bend_and_any_leak_alone": {"permittivity": 0.02, "inverse_capacitance_m2_per_F": 0.1}, "electronic_permittivity": 4.69, "inverse_interface_capacitance_m2_per_F": 3.7, "added_oxide_thickness_A": 1.3}, "bulk_crystal": {"method": "The dielectric response of the film's bulk crystal in r²SCAN+rVV10, along the film's normal, at 0 K and in a fixed cell", "program": "our DFT code", "known_error": "Against measurements, the electronic value was 5% too high on average (41 crystals). The static one was a median of 5% off (43), but up to 60% too high where a mode is soft, and over three times too high in rutile.", "warnings": ["Some of these results are doubtful; see the notes after them."], "pressure_at_this_lattice_GPa": -0.3, "static_permittivity": 18.1, "electronic_permittivity": 4.73, "notes_on_the_results": {"warnings": ["The static dielectric tensor may be off by 0.1% because a polar mode is soft. Rerun with .accuracy('high') and without any SCF tolerance, then compare the two tensors."]}}, "structure": {"about": "As relaxed above. The first 54 atoms are the film's.", "cell_in_the_plane_A": [[3.596, 3.596], [-3.596, 3.596]], "symbols": "O Zr O O Zr O O Zr O O Zr O O Zr O O Zr O O Zr O O Zr O O Zr O O Zr O O Zr O O Zr O O Zr O O Zr O O Zr O O Zr O O Zr O O Zr O Mo O O Mo O O Mo O O Mo O O Mo O O Mo O O Mo O O Mo O O Mo O O", "positions_A": "-1.86 3.63 40.56; 1.73 1.83 39.62; -0.06 1.83 38.69; -1.86 3.63 37.95; 3.53 3.63 36.98; -0.06 1.83 35.98; -1.86 3.63 35.37; 1.73 1.83 34.36; -0.07 1.83 33.34; -1.86 3.63 32.78; -0.07 0.03 31.75; -0.07 1.83 30.73; -1.87 3.62 30.18; 1.73 1.83 29.15; -0.07 1.82 28.12; -1.87 3.62 27.57; -0.07 0.02 26.54; -0.06 1.82 25.53; -1.87 3.61 24.97; 1.72 1.82 23.94; -0.08 1.80 22.95; -1.88 3.63 22.34; -0.09 0.04 21.37; -0.29 1.80 20.42; -1.73 3.74 19.66; -1.62 5.46 18.60; 0.05 1.93 17.90; 1.73 3.63 40.56; 1.73 5.43 39.63; -0.06 5.43 38.69; 1.73 3.63 37.95; -0.06 3.63 36.98; -0.06 5.43 35.98; 1.73 3.63 35.37; 1.73 5.43 34.36; -0.07 5.42 33.34; 1.73 3.63 32.78; -0.07 3.62 31.75; -0.07 5.42 30.72; 1.73 3.62 30.18; 1.73 5.42 29.15; -0.07 5.42 28.12; 1.73 3.62 27.58; -0.07 3.62 26.55; -0.08 5.42 25.51; 1.73 3.62 24.97; 1.72 5.42 23.94; -0.07 5.40 22.90; 1.71 3.58 22.34; -0.09 3.64 21.29; 0.02 5.48 20.28; 1.61 3.58 19.66; -1.79 1.83 18.77; 0.12 6.20 17.84; 0.05 0.55 6.24; 1.80 4.15 6.00; -1.69 4.15 6.01; 0.05 4.15 7.34; 0.06 2.15 7.34; 0.05 6.15 7.33; 0.06 0.55 8.66; 1.64 4.15 8.62; -1.53 4.15 8.63; 0.04 4.14 9.83; 0.06 2.12 9.96; 0.06 6.17 9.96; -0.06 0.55 11.28; 1.63 4.15 11.30; -1.38 4.15 11.32; 0.04 4.15 12.79; 0.06 2.09 12.67; 0.07 6.21 12.65; 0.09 0.56 14.03; 1.62 4.14 14.03; -1.54 4.16 14.02; 0.05 4.13 15.26; 0.03 2.17 15.31; 0.07 6.13 15.27; 0.04 0.51 16.45; 1.70 4.17 16.78; -1.57 4.27 16.73"}, "run_times": ["structure search with the learned potential PET-MAD and D3 (81 atoms): 167 s on 16 vCPUs (Intel Xeon).", "r²SCAN+rVV10 relaxation of the stack in our DFT code (81 atoms): 313 s on 16 vCPUs (AMD EPYC).", "r²SCAN+rVV10 gating of the stack with frozen ions in our DFT code (81 atoms): 294 s on 16 vCPUs (AMD EPYC).", "r²SCAN+rVV10 gating of the stack with relaxed ions in our DFT code (81 atoms): 1,854 s on 16 vCPUs (AMD EPYC).", "r²SCAN+rVV10 dielectric response of the bulk crystal in our DFT code (6 atoms): 16 s on 16 vCPUs (AMD EPYC)."]}